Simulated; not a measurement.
{"series": "Joins of Mo(110) and Ir(111)", "what_changes": "the share of the two first planes' atoms that have changed places", "about": "These values are gathered from the members' own records, and the series may have further members that aren't given here. A pair of members is compared in the methods that have both. The methods disagree on it if two put it in opposite orders, each by more than any stated margin, and it's otherwise too close to tell if one is within that margin. Signs are counted likewise. A percentage is null where the mean size is within the margin. Agreement between methods doesn't show that they're right.", "quantities": [{"quantity": "the specific resistance at 300 K, in fΩ m²", "methods_and_checks": ["Landauer transmission at zero bias between perfect leads, by plane-wave DFT, with every method on one structure. The value is 1/G − (1/G₁ + 1/G₂)/2, where G₁ and G₂ are the ballistic conductances of the two leads alone. This method missed its lab check. On sharp joins of 27 pairs of elemental metals, the main method differed from the resistances measured in cold, mostly sputtered multilayers by a factor of 1.8 on average, with 16 too high, and several off by over threefold. A magnet counted by a quarter of the sum of its two spins' resistances. Without the 4 pairs that mix most in those samples the mean factor was 1.6. Where two pairs' measurements differ by over 75%, it ordered them rightly 83% of the time. Through a layer of h-BN it was many orders of magnitude under the one measurement, whose transferred sheet may not have been in clean contact. We found no usable measurement for a conducting liner, a residue or a compound's join."], "members": [{"member": "none", "note": "14:15 cells of Mo:Ir, with their closest rows 11° apart and strains of up to 1.1%.", "r²SCAN": 0.972, "PBEsol": 0.912, "LAK": 1.05, "PBEsol+SOC": 0.955}, {"member": "about 25%", "note": "14:15 cells of Mo:Ir, with their closest rows 11° apart and strains of up to 1.1%. Other samples, in r²SCAN: 0.96 (0.01 J/m² higher) and 0.973 (0.02 J/m² higher).", "r²SCAN": 0.976, "PBEsol": 0.931, "LAK": 1.05, "PBEsol+SOC": 0.961}, {"member": "about 50%", "note": "14:15 cells of Mo:Ir, with their closest rows 11° apart and strains of up to 1.1%. Other samples, in r²SCAN: 1.09 (0.12 J/m² higher) and 0.981 (0.19 J/m² higher).", "r²SCAN": 1.17, "PBEsol": 1.12, "LAK": 1.24, "PBEsol+SOC": 1.15}], "agreement": {"margin": 0.02, "all methods": {"on_each_member's_sign": {"agree": 3, "disagree": 0}, "on_each_pair's_order": {"agree": 2, "disagree": 0, "too_close_to_tell": 1}}, "PBEsol against r²SCAN": {"on_each_member's_sign": {"agree": 3, "disagree": 0}, "on_each_pair's_order": {"agree": 2, "disagree": 0, "too_close_to_tell": 1}, "mean_difference": -0.0517, "mean_absolute_difference_as_percent_of_the_mean_size": 5.0, "mean_absolute_difference_in_changes_between_members_as_percent_of_their_mean_size": 7.6}, "LAK against r²SCAN": {"on_each_member's_sign": {"agree": 3, "disagree": 0}, "on_each_pair's_order": {"agree": 2, "disagree": 0, "too_close_to_tell": 1}, "mean_difference": 0.074, "mean_absolute_difference_as_percent_of_the_mean_size": 7.1, "mean_absolute_difference_in_changes_between_members_as_percent_of_their_mean_size": 4.0}, "PBEsol+SOC against r²SCAN": {"on_each_member's_sign": {"agree": 3, "disagree": 0}, "on_each_pair's_order": {"agree": 2, "disagree": 0, "too_close_to_tell": 1}, "mean_difference": -0.0173, "mean_absolute_difference_as_percent_of_the_mean_size": 1.7, "mean_absolute_difference_in_changes_between_members_as_percent_of_their_mean_size": 2.5}}}, {"quantity": "the work of adhesion (the least, where several interfaces were parted), in J/m²", "methods_and_checks": ["Plane-wave DFT, at 0 K, with the other methods as single points. Works of adhesion missed our lab check, on 12 similar pairs, nearly all with Cu. Clean cells at 0 K differed from the measurements, most of which were made hot, by 99% of their size on average (10 too high)."], "members": [{"member": "none", "note": "14:15 cells of Mo:Ir, with their closest rows 11° apart and strains of up to 1.1%.", "r²SCAN": 5.22, "PBEsol": 5.44, "RPBE": 4.43}, {"member": "about 25%", "note": "14:15 cells of Mo:Ir, with their closest rows 11° apart and strains of up to 1.1%.", "r²SCAN": 5.59, "PBEsol": 5.78, "RPBE": 4.77}, {"member": "about 50%", "note": "14:15 cells of Mo:Ir, with their closest rows 11° apart and strains of up to 1.1%.", "r²SCAN": 5.8, "PBEsol": 6.03, "RPBE": 5.0}], "agreement": {"margin": 0.05, "all methods": {"on_each_member's_sign": {"agree": 3, "disagree": 0}, "on_each_pair's_order": {"agree": 3, "disagree": 0}}, "PBEsol against r²SCAN": {"on_each_member's_sign": {"agree": 3, "disagree": 0}, "on_each_pair's_order": {"agree": 3, "disagree": 0}, "mean_difference": 0.213, "mean_absolute_difference_as_percent_of_the_mean_size": 3.9, "mean_absolute_difference_in_changes_between_members_as_percent_of_their_mean_size": 6.9}, "RPBE against r²SCAN": {"on_each_member's_sign": {"agree": 3, "disagree": 0}, "on_each_pair's_order": {"agree": 3, "disagree": 0}, "mean_difference": -0.803, "mean_absolute_difference_as_percent_of_the_mean_size": 14.5, "mean_absolute_difference_in_changes_between_members_as_percent_of_their_mean_size": 5.2}}}]}